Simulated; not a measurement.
{"title": "SOCl₂ breaking its S–Cl bond, on bare InP(110)", "sort": "an etchant's dissociation", "process": "chemical etching, by neutral molecules or atoms in a vacuum, with no ions, light or solvent", "equation": "the surface + SOCl₂(g) → Cl (on 1 In) + SOCl (on 1 In and 1 P)", "notation": "A star marks an atom that is bound to the rest of the solid, a dot a dangling bond, and (g) one molecule or atom in the gas.", "surface": "bare InP(110).", "molecules": ["SOCl₂, thionyl chloride"], "series": [{"series": "A molecule breaks one of its bonds on a bare surface (the surface: bare InP(110))", "what_changes": "the etchant", "here": "SOCl₂"}, {"series": "A molecule breaks one of its bonds on a bare surface (the etchant: SOCl₂)", "what_changes": "the surface and its site", "here": "bare InP(110)"}], "method": {"slab": "The slab was cut from the bulk crystal, with 5 atomic layers and a bare, relaxed back. The lowest 2 are held. For this record DFT relaxed all but the 24 held atoms of the slab's 60 (In₃₀P₃₀), in a periodic cell of 12.49 by 11.77 Å at 90° (1.47 nm²) that is 27.5 Å high.", "dft": "Plane-wave PAW DFT, with a cutoff of 540 eV (around which the plane waves fade out), a 2×2 mesh of k-points shifted from Γ by 0.5 and 0.5 of a step, Gaussian smearing of 0.01 eV and a dipole correction. Each gas is one molecule in a box, at the same cutoff. Structures were converged on r²SCAN+rVV10's own forces, to 0.03 eV/Å unless a doubt says otherwise, by our optimiser, in which a learned potential only chooses the next point. Each energy is then a single point with a search for lower electronic states, magnetic ones included. The values in HSE06-D3(BJ), rev-vdW-DF2 and RPBE are such single points on r²SCAN+rVV10's structures, and not those methods' own minima or saddles. RPBE has no dispersion term, so can put a state that dispersion binds, as it does a large adsorbed molecule, far too high.", "search": "Paths were searched with the potential PET-MAD (PET-MAD-S 1.6, learned from r²SCAN without spin), with D3(BJ) added. From 4 choices of reacting atoms it relaxed 132 poses with the bonds half made, tried to climb from 25 of them to saddles, and drove the bonds from 10 other starts, and found 14 paths, repeats included. The choices were of these sorts: with only Cl drawn to In; with Cl drawn to In and S to P; with Cl drawn to In and S to In. 3 of the lowest paths were then tried in DFT. Those counts are of one of this case's two tries. Each saddle has a negative curvature in DFT, and was followed down on both sides. A lower path, or another reaction altogether, may exist. Any barrier between the gas and the path's start wasn't searched for in DFT. Beside those counts, a second search from 40 new starts, with another learned potential, offered DFT two further paths. DFT also relaxed an adsorbed form that an earlier search had met on this surface, for this step or another. That didn't give this record's adsorbed state. The lowest product was sought from poses of the whole gas, and then by 432 relaxations in another learned potential, with the fragments set down at random sites or as in like cases' products. DFT relaxed 6 of the forms that those searches gave. The times that are listed leave out those searches' runs on the potentials. ", "zero_point_terms": "They are harmonic, from the vibrations of 12 atoms at and around the reacting bonds, with all the others held.", "warnings": "The optimiser's points go through the program's interface for dynamics, which can warn of a trajectory's energy whenever the search jumps to an unrelated structure. A real change of electronic state at a given structure shows against its single point, and is then listed as a doubt."}, "known_errors": ["This sort of step hasn't been checked against measurements. Where 17 saddles from the same search were set against experiments, mostly for small molecules on silicon and metals, r²SCAN+rVV10's energy from the gas was off by 0.38 eV on average (70% of their mean size), and too low in 16.", "In a random 44 steps with a whole barrier, a harder search from another seed moved that by a mean 0.04 eV (3%), and lowered no highest saddle by over 0.05 eV, but in two it found only a barrier 0.3 or 0.5 eV (5 or 48%) higher. Of eight with a partial or stray path, it lowered one by 1.05 eV (75% of those barriers' mean). Of 11 with no barrier, it gave a saddle in one. ", "Energies are electronic ones, extrapolated to no smearing, with no zero-point, thermal or entropy terms and no spin–orbit coupling. They hold for this slab and coverage, and the slab's size wasn't varied for this case.", "The usual search tries only some starts, at nearby pairs of sites, so for a dissociation it can miss a much easier route, such as an attack from another side or by a farther atom."], "doubts": ["Some of these results are doubtful; see the notes after them."], "reacting_bonds": {"mechanism_searched": "One S–Cl bond parts. The halves were drawn towards open atoms of the surface, but are free to end anywhere, or to part further.", "site_and_mechanism": "with Cl drawn to In and S to P", "bonds_to_break": ["Cl63–S61"], "pairs_that_the_search_drew_together": ["In49–Cl63", "P56–S61"]}, "outcome": "One saddle was found on the path. ", "values": [{"quantity": "barrier", "definition": "The energy of the saddle less that of the path's start.", "eV": {"r²SCAN+rVV10": 0.01, "HSE06-D3(BJ)": 0.02, "rev-vdW-DF2": 0.0, "RPBE": 0.04}, "agreement": "The slab's 3 methods with dispersion span 0.02 eV.", "zero_point_term_to_add_eV": {"r²SCAN+rVV10": 0.0}}, {"quantity": "saddle's energy from the gas", "definition": "The energy of the saddle less that of the reactants apart. It's negative where the saddle lies below the gas's level.", "eV": {"r²SCAN+rVV10": -0.67, "HSE06-D3(BJ)": -0.74, "rev-vdW-DF2": -0.59, "RPBE": 0.12}, "agreement": "The slab's 3 methods with dispersion agree on the sign, and span 0.15 eV, or 22% of r²SCAN+rVV10's value. RPBE, without dispersion, has the opposite sign to r²SCAN+rVV10.", "zero_point_term_to_add_eV": {"r²SCAN+rVV10": 0.01}}, {"quantity": "reverse barrier", "definition": "The energy of the saddle less that of the path's end.", "eV": {"r²SCAN+rVV10": 1.59, "HSE06-D3(BJ)": 1.54, "rev-vdW-DF2": 1.48, "RPBE": 1.25}, "agreement": "The slab's 3 methods with dispersion span 0.11 eV, or 7% of r²SCAN+rVV10's value.", "zero_point_term_to_add_eV": {"r²SCAN+rVV10": 0.01}}, {"quantity": "largest rise", "definition": "Each method's own largest rise from one state to a later one, between the reactants and the products, among the states that it calculated. In r²SCAN+rVV10 it's from the path's start to the saddle.", "eV": {"r²SCAN+rVV10": 0.01, "HSE06-D3(BJ)": 0.02, "rev-vdW-DF2": 0.0, "RPBE": 0.12}, "agreement": "The slab's 3 methods with dispersion span 0.02 eV.", "zero_point_term_to_add_eV": {"r²SCAN+rVV10": 0.0}}, {"quantity": "adsorption energy", "definition": "The energy of the path's start less that of the reactants apart. It's negative where the gas binds, before it reacts. Only places near the reacting sites were searched.", "eV": {"r²SCAN+rVV10": -0.69, "HSE06-D3(BJ)": -0.76, "rev-vdW-DF2": -0.58, "RPBE": 0.08}, "agreement": "The slab's 3 methods with dispersion agree on the sign, and span 0.18 eV, or 26% of r²SCAN+rVV10's value. RPBE, without dispersion, has the opposite sign to r²SCAN+rVV10.", "zero_point_term_to_add_eV": {"r²SCAN+rVV10": 0.01}}, {"quantity": "reaction energy", "definition": "The energy of the path's end less that of the reactants apart. It's negative where the step releases energy. The product is the minimum in which this path ends, and may not be the lowest.", "eV": {"r²SCAN+rVV10": -2.26, "HSE06-D3(BJ)": -2.27, "rev-vdW-DF2": -2.07, "RPBE": -1.13}, "agreement": "The slab's 3 methods with dispersion agree on the sign, and span 0.20 eV, or 9% of r²SCAN+rVV10's value. RPBE, without dispersion, has the same sign as r²SCAN+rVV10.", "zero_point_term_to_add_eV": {"r²SCAN+rVV10": 0.0}}], "rate_constants": {"about": "log₁₀ of rates in s⁻¹ over one saddle at one site, by harmonic transition-state theory. Each takes its method's energies, and r²SCAN+rVV10's quantum vibrations of the atoms that the zero-point terms cover, with those under 50 cm⁻¹ raised to that. The spread is that of the methods with dispersion. It isn't the whole error, since tunnelling, other paths, anharmonic motion and the other atoms' entropy are left out. None is given where a barrier is too low for the theory, or from a molecule that the method binds by under 3kT. They haven't been checked against measurements, and aren't rates of growth or etching.", "tables": [{"of": "From the gas over the saddle. It's for a free site and an ideal gas at 1 Torr, and holds while adsorbed molecules mostly desorb again. None is given where they would mostly fill the site.", "rates": [{"celsius": 600, "log10_per_second": {"r²SCAN+rVV10": 4.4, "HSE06-D3(BJ)": null, "rev-vdW-DF2": 3.9, "RPBE": -0.2}}]}, {"of": "Backwards from the path's end over the saddle.", "rates": [{"celsius": 25, "log10_per_second": {"r²SCAN+rVV10": -15.2, "HSE06-D3(BJ)": -14.3, "rev-vdW-DF2": -13.3, "RPBE": -9.5}, "spread_in_decades": 1.9}, {"celsius": 250, "log10_per_second": {"r²SCAN+rVV10": -3.6, "HSE06-D3(BJ)": -3.1, "rev-vdW-DF2": -2.5, "RPBE": -0.3}, "spread_in_decades": 1.1}, {"celsius": 600, "log10_per_second": {"r²SCAN+rVV10": 2.6, "HSE06-D3(BJ)": 2.9, "rev-vdW-DF2": 3.2, "RPBE": 4.5}, "spread_in_decades": 0.6}]}]}, "notes": ["A separate search over sites and conformers found no product of this equation alone that lies more than 0.05 eV below this path's.", "In the potential, 5 of the 14 paths that were found reached the product with no saddle."], "states": {"about": "All of these are r²SCAN+rVV10's, unless a key names another method. An atom's number is its place in the cell, and a bonded neighbour is any atom within about 1.3 times the sum of the covalent radii, which at a saddle can be a mere contact. Energies count from the surface before the step, with any arriving gas far away. An imaginary wavenumber is from DFT's curvature along a direction that the optimiser's model gave, so its size is a lower limit. A slab's gap and edges are those of the whole thin slab at its k-points, surface states and underside included, so they aren't the material's own. Those points omit Γ, so they can overstate even the slab's gap, and serve only to compare states. Where a molecule has no bound empty level, its LUMO is a state of its box. The dipole is the whole cell's, and is positive where its positive end is on top.", "in_order": [{"state": "the surface before the step", "is": "a minimum", "bonded_neighbours_Å": {"In49": "P59 2.51, P55 2.51, P43 2.52", "P56": "In52 2.51, In50 2.51, In39 2.56"}, "bader_charges_e": {"In49": 0.87, "P56": -0.82}, "gap_eV": {"r²SCAN+rVV10": 1.87, "HSE06-D3(BJ)": 2.25}, "band_edges_from_the_vacuum_eV": {"r²SCAN+rVV10": {"highest_filled": -5.66, "lowest_empty": -3.79}, "HSE06-D3(BJ)": {"highest_filled": -5.86, "lowest_empty": -3.61}}, "dipole_e_Å": 0.0}, {"state": "the arriving gas", "is": "a molecule of SOCl₂", "lengths_Å": {"Cl63–S61": 2.09}, "bonded_neighbours_Å": {"S61": "O62 1.44, Cl63 2.09, Cl64 2.09", "Cl63": "S61 2.09"}, "bader_charges_e": {"S61": 1.76, "Cl63": -0.27}, "homo_lumo_gap_eV": {"r²SCAN+rVV10": 4.43, "HSE06-D3(BJ)": 5.38}}, {"state": "the path's start", "is": "a minimum", "energy_eV": -0.69, "lengths_Å": {"Cl63–S61": 2.07, "In49–Cl63": 6.44, "P56–S61": 3.04}, "bonded_neighbours_Å": {"In49": "P55 2.50, P59 2.50, P43 2.53", "P56": "In52 2.51, In50 2.52, In39 2.57", "S61": "O62 1.47, Cl63 2.07, Cl64 2.14", "Cl63": "S61 2.07"}, "bader_charges_e": {"In49": 0.86, "P56": -0.84, "S61": 1.67, "Cl63": -0.24, "sum over the atoms from the gas": -0.18}, "gap_eV": {"r²SCAN+rVV10": 1.84, "HSE06-D3(BJ)": 2.24}, "dipole_e_Å": 0.0, "other_bonds_since_the_reactants": "In51–O62 formed"}, {"state": "the saddle", "is": "a saddle", "energy_eV": -0.67, "lengths_Å": {"Cl63–S61": 2.07, "In49–Cl63": 6.09, "P56–S61": 2.86}, "imaginary_wavenumber_per_cm": 24, "bonded_neighbours_Å": {"In49": "P55 2.50, P59 2.50, P43 2.54", "P56": "In52 2.51, In50 2.52, In39 2.57", "S61": "O62 1.47, Cl63 2.07, Cl64 2.20", "Cl63": "S61 2.07"}, "bader_charges_e": {"In49": 0.87, "P56": -0.82, "S61": 1.63, "Cl63": -0.24, "sum over the atoms from the gas": -0.26}, "gap_eV": {"r²SCAN+rVV10": 1.86, "HSE06-D3(BJ)": 2.25}, "dipole_e_Å": -0.13, "other_bonds_since_the_reactants": "In51–O62 formed"}, {"state": "the path's end", "is": "a minimum", "energy_eV": -2.26, "lengths_Å": {"Cl63–S61": 4.28, "In49–Cl63": 6.27, "P56–S61": 2.11}, "bonded_neighbours_Å": {"In49": "P55 2.52, P59 2.55, P43 2.55, Cl64 2.62", "P56": "S61 2.11, In39 2.62, In50 2.62, In52 2.81", "S61": "O62 1.48, P56 2.11, Cl64 2.51", "Cl63": "In52 2.37"}, "bader_charges_e": {"In49": 1.01, "P56": -0.33, "S61": 1.05, "Cl63": -0.63, "sum over the atoms from the gas": -1.29}, "gap_eV": {"r²SCAN+rVV10": 0.61, "HSE06-D3(BJ)": 1.04}, "dipole_e_Å": -0.32, "other_bonds_since_the_reactants": "In49–Cl64 and In52–Cl63 formed"}]}, "structures": {"about": "Positions in Å of the reacting groups and the atoms that hold them, with the vacuum along +z. The minima and saddles are r²SCAN+rVV10's. The slab is periodic in its plane, so two bonded atoms may be printed a cell apart.", "the path's start": "In39 6.26 -2.94 12.50; P43 4.17 -1.47 12.48; In49 4.15 0.43 14.14; In50 4.13 -5.48 14.12; In51 8.30 0.30 14.24; In52 8.39 -5.49 14.12; P55 6.23 1.66 14.79; P56 6.26 -4.27 14.70; P59 2.07 1.66 14.78; S61 6.87 -2.01 16.64; O62 7.99 -1.52 15.83; Cl63 7.66 -3.42 17.92; Cl64 6.58 -0.45 18.07", "the saddle": "In39 6.26 -2.94 12.48; P43 4.17 -1.46 12.51; In49 4.15 0.46 14.18; In50 4.11 -5.50 14.11; In51 8.25 0.30 14.27; In52 8.42 -5.51 14.11; P55 6.23 1.71 14.77; P56 6.28 -4.32 14.65; P59 2.05 1.67 14.79; S61 6.44 -2.08 16.42; O62 7.66 -1.53 15.82; Cl63 7.07 -3.34 17.94; Cl64 5.74 -0.44 17.70", "the path's end": "In39 6.27 -2.80 12.26; P43 4.14 -1.46 12.42; In49 4.19 0.21 14.35; In50 3.89 -5.56 14.16; In51 8.26 0.28 14.25; In52 8.60 -5.83 14.51; P55 6.23 1.61 14.84; P56 6.22 -4.36 14.36; P59 2.10 1.58 14.82; S61 6.44 -3.02 15.97; O62 7.46 -2.00 15.61; Cl63 7.94 -7.00 16.46; Cl64 4.31 -1.71 16.13"}, "notes_on_the_results": {"doubts": ["Another proposed path, which might be lower, came to nothing in DFT. It reacted in another way first.", "At the saddle none of the step's own bonds is clearly forming or breaking: each is either well beyond a bond's length or little changed by the unstable mode, in which Cl64 moves most. So it's either a very loose saddle or that of another motion on the way, such as a group's turning. Values that rest on it are this path's, and a better path may lie lower."]}, "run_times": ["search for the step's paths with the learned potential PET-MAD and D3(BJ) (64 atoms): 1,104 s on 16 vCPUs (AMD EPYC).", "starts for a second search with the learned potential PET-MAD and D3(BJ) (64 atoms): 146 s on 8 vCPUs (AMD EPYC).", "searches for saddles and their ends with a learned potential, and not DFT (64 atoms): 70 s on one shared H100.", "single points on a second search's paths with the learned potential PET-MAD and D3(BJ) (64 atoms): 62 s on 4 vCPUs (Intel Xeon).", "r²SCAN+rVV10 relaxation, with the learned potential PET-MAD choosing the steps, 23 runs (60 to 64 atoms): 44 to 364 s each on 16 vCPUs (AMD EPYC, AMD EPYC 9755, Intel Xeon, Intel Xeon 6975P-C).", "r²SCAN+rVV10 single point, with a search for lower electronic states, 32 runs (60 to 64 atoms): 79 to 394 s each on 16 vCPUs (AMD EPYC, AMD EPYC 9755, Intel Xeon, Intel Xeon 6975P-C, Intel Xeon Platinum 8124M).", "r²SCAN+rVV10 relaxation of a molecule in the DFT code, with the learned potential PET-MAD choosing the steps (4 atoms): 26 s on 8 vCPUs (AMD EPYC).", "r²SCAN+rVV10 single point of a molecule in the DFT code, with a search for lower electronic states (4 atoms): 29 s on 8 vCPUs (AMD EPYC).", "r²SCAN+rVV10 search for saddles and their ends in the DFT code, with the learned potential PET-MAD choosing the steps, 2 runs (64 atoms): 631 to 8,086 s each on 16 vCPUs (AMD EPYC).", "rev-vdW-DF2 single point of a molecule in the DFT code, with a search for lower electronic states (4 atoms): 25 s on 8 vCPUs (AMD EPYC).", "RPBE single point of a molecule in the DFT code, with a search for lower electronic states (4 atoms): 14 s on 8 vCPUs (AMD EPYC).", "HSE06-D3(BJ) single point of a molecule in the DFT code, with a search for lower electronic states (4 atoms): 24 s on 8 vCPUs (AMD EPYC).", "rev-vdW-DF2 single point, with a search for lower electronic states, 2 runs (60 atoms): 69 to 74 s each on 16 vCPUs (AMD EPYC, Intel Xeon).", "RPBE single point, with a search for lower electronic states, 2 runs (60 atoms): 99 to 103 s each on 16 vCPUs (Intel Xeon).", "HSE06-D3(BJ) single point, with a search for lower electronic states, 2 runs (60 atoms): 17 to 18 s each on one H100.", "rev-vdW-DF2 single points on 3 structures in the DFT code, with a search for lower electronic states, 3 runs (64 atoms): 223 to 510 s each on 16 vCPUs (AMD EPYC, AMD EPYC 9755, Intel Xeon 6975P-C).", "RPBE single points on 3 structures in the DFT code, with a search for lower electronic states, 3 runs (64 atoms): 160 to 425 s each on 16 vCPUs (AMD EPYC, AMD EPYC 9755, Intel Xeon 6975P-C).", "HSE06-D3(BJ) single points on 3 structures in the DFT code, with a search for lower electronic states, 3 runs (64 atoms): 57 to 77 s each on one H100.", "r²SCAN+rVV10 force constants by finite differences in the DFT code, 12 runs (60 to 64 atoms): 378 to 1,599 s each on 16 vCPUs (AMD EPYC, AMD EPYC 9755, Intel Xeon).", "r²SCAN+rVV10 force constants by finite differences in the DFT code (4 atoms): 85 s on 8 vCPUs (AMD EPYC).", "search for the step's higher paths with the learned potential PET-MAD and D3(BJ) (64 atoms): 1,062 s on 16 vCPUs (AMD EPYC).", "r²SCAN+rVV10 search for a saddle and its ends in the DFT code, with the learned potential PET-MAD choosing the steps (64 atoms): 851 s on 16 vCPUs (Intel Xeon)."]}